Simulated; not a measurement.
{"formula": "Cu2NbV3(PO4)6", "space_group": "P1", "property": "relaxed structure and formation energy", "method": {"name": "r²SCAN+U (U = 1 eV on V)", "program": "dft", "known_error": "On oxides and halides with a U in our tests, it missed measured formation enthalpies by 0.03 eV per atom and volumes by 1% on average. Its competing phases and elements may have used any of our builds. Put on one zero, their energies agreed within 0.13 meV per atom in nine of ten, but about one magnetic run in fifty ended in another state."}, "notes": ["A learned potential took the relaxation's first steps, and DFT finished it. No distortion of lower symmetry was looked for, except any that an order of spins or orbitals brings, so the crystal may be unstable against one.", "The hull is built from a list of measured and predicted phases of these elements, in the same method. Most of those were relaxed by a learned potential and then loosely by DFT, which in a few left the potential's cell as it was.", "The energies of the metals with a U, and of O₂, F₂ and Cl₂, each have a shift that is fitted to measured formation enthalpies.", "A label such as Cu1 counts that element's sites, in the structure's order.", "r²SCAN binds monovalent Cu in oxides too weakly against divalent Cu and the metal, by about 0.1 eV for each Cu atom in our test against measurement. So it makes Cu₂O unstable against CuO and Cu, though the real one is stable.", "r²SCAN+U can choose the wrong magnetic order, or give one to a crystal that really has none.", "With a U, an order of the d orbitals can distort a crystal far more than it really does."], "caution": "Some of these results are doubtful; see the notes after them.", "structure": {"cell": {"a": 8.585, "b": 8.617, "c": 8.657, "alpha": 90.51, "beta": 119.05, "gamma": 119.74}, "sites": [["Cu", "1a", 0, 0, 0], ["Cu", "1a", 0.0927, 0.7482, 0.4131], ["Nb", "1a", 0.2246, 0.6909, 0.9421], ["V", "1a", 0.2262, 0.2004, 0.4535], ["V", "1a", 0.6447, 0.419, 0.0989], ["V", "1a", 0.6535, 0.9273, 0.6], ["P", "1a", 0.1578, 0.297, 0.7904], ["P", "1a", 0.1582, 0.5259, 0.2832], ["P", "1a", 0.4419, 0.0248, 0.7706], ["P", "1a", 0.4509, 0.1035, 0.2788], ["P", "1a", 0.7239, 0.5938, 0.7828], ["P", "1a", 0.7367, 0.8203, 0.2783], ["O", "1a", 0.1167, 0.4553, 0.7806], ["O", "1a", 0.158, 0.5606, 0.1103], ["O", "1a", 0.1597, 0.2537, 0.6227], ["O", "1a", 0.1757, 0.3637, 0.3126], ["O", "1a", 0.2565, 0.1006, 0.2569], ["O", "1a", 0.278, 0.0113, 0.57], ["O", "1a", 0.2927, 0.8323, 0.7841], ["O", "1a", 0.3318, 0.7147, 0.4509], ["O", "1a", 0.341, 0.9318, 0.1138], ["O", "1a", 0.3706, 0.3756, 0.9789], ["O", "1a", 0.5169, 0.7443, 0.0911], ["O", "1a", 0.5248, 0.1887, 0.9184], ["O", "1a", 0.5352, 0.4205, 0.6146], ["O", "1a", 0.5844, 0.0887, 0.4645], ["O", "1a", 0.5957, 0.2862, 0.2597], ["O", "1a", 0.623, 0.0246, 0.7814], ["O", "1a", 0.7188, 0.8529, 0.4394], ["O", "1a", 0.7318, 0.7771, 0.7713], ["O", "1a", 0.7377, 0.5693, 0.9632], ["O", "1a", 0.7883, 0.6683, 0.2912], ["O", "1a", 0.9117, 0.9928, 0.2745], ["O", "1a", 0.9364, 0.6396, 0.8089], ["O", "1a", 0.9522, 0.4918, 0.2616], ["O", "1a", 0.9798, 0.1241, 0.795]], "relaxed_in": "r²SCAN+U (U = 1 eV on V)", "before_relaxation": {"source": "a calculated one from the Materials Project", "space_group": "R3", "cell": {"a": 8.697, "c": 21.34}, "sites": [["Cu", "3a", 0, 0, 0], ["Cu", "3a", 0, 0, 0.497], ["Nb", "3a", 0, 0, 0.6407], ["V", "3a", 0, 0, 0.1418], ["V", "3a", 0, 0, 0.3571], ["V", "3a", 0, 0, 0.8573], ["P", "9b", 0.04, 0.667, 0.4186], ["P", "9b", 0.0514, 0.3773, 0.9159], ["O", "9b", 0.0042, 0.1904, 0.1895], ["O", "9b", 0.0058, 0.8138, 0.6919], ["O", "9b", 0.0217, 0.8353, 0.4182], ["O", "9b", 0.0243, 0.187, 0.9176], ["O", "9b", 0.1468, 0.674, 0.4767], ["O", "9b", 0.1483, 0.4735, 0.9761], ["O", "9b", 0.1628, 0.4737, 0.2483], ["O", "9b", 0.1686, 0.6892, 0.7484]]}}, "values": {"formation_energy_eV_per_atom": -2.393, "energy_above_hull_meV_per_atom": 23, "band_gap_eV": 0.11, "gap_is_direct": true, "least_direct_gap_eV": 0.11, "density_g_per_cm3": 3.41, "volume_Å3_per_atom": 12.75, "magnetic_order": "ferrimagnetic", "kind_of_order_is_decided_in_this_method": true, "net_moment_μB_per_formula_unit": 4.0, "dimensions_of_bonding": 3, "is_polar": true, "nearest_neighbours_Å": {"P–O": 1.49, "V–O": 1.87, "Cu–O": 1.94, "Nb–O": 1.94}, "neighbours": {"Cu1": "4 O (3 at 1.97 to 2.06 and 1 at 2.82 Å) [CuO₄, with angles of 66 to 149°; 2 more O at 2.97 Å]", "Cu2": "5 O (4 at 1.94 to 2.08 and 1 at 2.67 Å) [1 more O at 3.13 Å]", "Nb": "6 O at 1.94 to 1.99 Å [NbO₆ octahedron]", "V1 and V3": "6 O at 1.93 to 2.08 Å [VO₆ octahedron, angles 78 to 99°]", "V2": "6 O at 1.87 to 2.05 Å [VO₆ octahedron, angles 80 to 97°]", "P1, P2, P3, P4, P5 and P6": "4 O at 1.49 to 1.57 Å", "O1, O2, O9, O11 and O22": "1 P at 1.53 to 1.56 Å and 1 Nb at 1.94 to 1.99 Å (P–O–Nb 140 to 168°)", "O3, O4, O10, O12, O13, O14, O15, O16, O17 and O19": "1 P at 1.49 to 1.53 Å and 1 V at 1.87 to 1.99 Å (P–O–V 135 to 174°)", "O5, O6, O8, O18, O20, O23 and O24": "1 P at 1.54 to 1.57 Å, 1 Cu at 1.94 to 2.08 Å and 1 V at 2.02 to 2.08 Å", "O7": "1 P at 1.56 Å, 1 Nb at 1.95 Å (P–O–Nb 148°) and 1 Cu at 2.67 Å", "O21": "1 P at 1.52 Å, 1 V at 2.00 Å (P–O–V 138°) and 1 Cu at 2.82 Å"}, "shortest_distances_of_other_pairs_Å": {"Cu–P": 2.63, "Cu–V": 3.02}, "lowest_mixture_of_other_formulas": [{"formula": "VPO4", "space_group": "Cmcm", "share_of_atoms": 0.444, "formation_energy_eV_per_atom": -2.574, "structure_is_from": "the Materials Project"}, {"formula": "Nb3V(PO4)6", "space_group": "R3", "share_of_atoms": 0.315, "formation_energy_eV_per_atom": -2.697, "structure_is_from": "the Materials Project"}, {"formula": "Cu3(PO4)2", "space_group": "P-1", "share_of_atoms": 0.241, "formation_energy_eV_per_atom": -1.758, "structure_is_from": "the Materials Project"}], "energy_above_that_mixture_meV_per_atom": 23}, "notes_on_the_results": {"notes": ["The crystal's relaxation moved far from the starting structure.", "The crystal's relaxation began in space group R3 with 36 atoms in the primitive cell, and didn't keep that symmetry.", "Through its 4 O, Cu1 shares edges with 2 V, and corners with 4 P. Through its 5 O, Cu2 shares edges with 1 V and 2 P, and corners with 1 Nb, 2 V and 1 P. Through its 6 O, Nb shares corners with 1 Cu and 6 P. Through their 6 O, V1 and V3 each share an edge with 1 Cu, and corners with 1 Cu and 6 P. Through its 6 O, V2 shares an edge with 1 Cu, and corners with 6 P. Through their 4 O, P1, P4 and P5 each share corners with 1 Cu, 1 Nb and 3 V. Through their 4 O, P2 and P3 each share an edge with 1 Cu, and corners with 1 Nb and 3 V. Through its 4 O, P6 shares corners with 2 Cu, 1 Nb and 3 V.", "The formation energy is relative to fcc Cu, bcc Nb, V's fitted energy, black P (measured enthalpies usually start from red P or else from white P, which lies higher) and O₂'s fitted energy.", "No other structure of this formula was found to lie lower.", "Occupations of the d shells' natural orbitals, out of 1 for each spin, with U = 1 eV on V: V1, majority 0.98, 0.93, 0.22 × 2, 0.15 and minority 0.20, 0.19, 0.10, 0.07 × 2; V2, majority 0.98, 0.59, 0.29, 0.23, 0.20 and minority 0.25, 0.22, 0.14, 0.11, 0.08; V3, majority 0.98, 0.93, 0.24, 0.20, 0.15 and minority 0.21, 0.18, 0.10, 0.07, 0.06.", "The electrons with a U may settle in several states, and this is the lowest that a search found in this cell. The orbitals with a U have less symmetry than the starting structure, and the atoms were free to follow.", "The band gap is direct, at the zone-boundary point k = (0.5, 0, 0). Both edges of the gap belong to the majority spin. The conduction bands are as low at a point near k = (0.3, 0.14, 0.26), to within 0.01 eV. Here k is in the reciprocal axes of the conventional cell.", "The crystal has moments on Cu, which has no U, and in our tests on such compounds so narrow a gap in r²SCAN+U was typically a seventh of HSE06's."]}, "run_times": {"relaxation_and_ground_state": ["The learned potential PET-OMat, first guess at the structure, which DFT may not use (36 atoms): 17 s on 4 vCPUs (AMD EPYC).", "r²SCAN+U single point, 6 runs (spin-polarised): from 66 s to 12 min (both of those: 36 atoms, 3×3×3 k-mesh) on 16 vCPUs (AMD EPYC), summing to 29 min.", "r²SCAN+U search for the lowest filling of the orbitals, 3 runs (36 atoms, spin-polarised, light settings): from 4.9 min (8 k-points) to 12 min (9 k-points) on 4 vCPUs (AMD EPYC), summing to 28 min.", "r²SCAN+U single point, 51 runs: from 15 s (36 atoms, 3×3×3 k-mesh, light settings) to 6.4 min (72 atoms, 60 k-points, spin-polarised) on 16 vCPUs, summing to 79 min.", "r²SCAN+U relaxation, 5 runs (spin-polarised): from 3.7 min (72 atoms, 24 k-points, 7 steps) to 19 min (36 atoms, 108 k-points, 29 steps) on 16 vCPUs (AMD EPYC), summing to 51 min.", "r²SCAN+U single point with band energies, 2 runs (36 atoms, 120 k-points, spin-polarised): 2.8 min (bands at 92 k-points) and 4.1 min (bands at 181 k-points) on 16 vCPUs (AMD EPYC).", "Together these used 46 vCPU-hours."]}}